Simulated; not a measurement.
{"formula": "Ba2SbO2Se2", "space_group": "I4/mmm", "property": "Mössbauer parameters", "of": {"nucleus": "121Sb"}, "method": {"name": "r²SCAN", "program": "dft", "known_error": "In our tests its isomer shifts missed 16 measured ones by 0.5 mm/s on average, and its quadrupole couplings missed 83 measured ones of various elements, three of them Sb's, by 10% in the median."}, "notes": ["The parameters are for atoms at rest. Velocities are for the γ ray of 37.13 keV. The coupling is eQVzz, for the ground level's tabulated quadrupole moment Q of −543 mb (Stone, IAEA, INDC(NDS)-0833, 2021).", "The isomer shift is against InSb, from the density at the nucleus by a straight line that is fitted to the measured shifts of 16 sites. In our tests that line put InSb itself at +0.47 mm/s, and not at zero. How well it ranks similar crystals hasn't been tested.", "Spin–orbit coupling is left out, which can move the gradients at and beside Sb. In our tests it moved some heavy elements' by next to nothing, and Bi's in Bi₂Se₃ by over half."], "structure": {"cell": {"a": 4.45, "c": 16.411}, "sites": [["Ba", "4e", 0, 0, 0.3781], ["Sb", "2a", 0, 0, 0], ["O", "4c", 0, 0.5, 0], ["Se", "4e", 0, 0, 0.1671]], "relaxed_in": "r²SCAN", "starting_structure": "a calculated one from the Alexandria database"}, "values": {"sites": {"Sb": {"isomer_shift_mm_per_s": -3.52, "quadrupole_coupling_mm_per_s": 7.38, "Vzz_1e21_V_per_m2": -16.8, "asymmetry": 0, "Vzz_axis": "along c"}}}, "ground_state": {"method": "r²SCAN", "program": "dft", "energy_above_hull_meV_per_atom": 129, "magnetic_order": "none"}, "notes_on_the_results": {"notes": ["By Löwdin's projections, Sb's valence shell holds 1.53 s and 1.98 p electrons, of which the p orbital along the axis of Vzz holds 0.80 electrons, and the two across it 0.59 each on average. These counts move charge from anions to cations, so they compare only between sites with like neighbours, and to about 0.03 electron. In our tests such counts followed large changes of a gradient, but not always those of about 10%. In a few test crystals an s electron was worth about −19 mm/s of shift, and a p electron +1."]}, "run_times": {"this_property": ["r²SCAN single point with electric field gradients (7 atoms, 2,700 k-points): 15 s on 16 vCPUs (Intel Xeon).", "r²SCAN single point with electric field gradients (7 atoms, 1,125 k-points): 23 s on 4 vCPUs (Intel Xeon).", "r²SCAN single point (7 atoms, 512 k-points): 24 s on 4 vCPUs (Intel Xeon).", "Together these used 7.1 vCPU-minutes."]}}